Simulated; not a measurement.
{"formula": "TlPb2Cl5", "space_group": "P2_1/c", "property": "phonon spectrum", "method": {"name": "harmonic phonons by finite displacements in r²SCAN+rVV10", "program": "The DFT code for the forces and phonopy 4.13 for the interpolation, with our own scripts for the force constants and sums", "known_error": "In our tests of r²SCAN on insulators without moments, the highest optical frequency at Γ, without any longitudinal shift, was typically 1.3% from the measured one (91 crystals) and the entropy at 298 K 1.2% (62), with nine in ten within about 6 and 4%, but one soft polar mode was 30% too low."}, "notes": ["The force constants are from frozen waves at 8 distinct wavevectors, on a superlattice that is at least 15 Å across.", "The LO–TO splitting is from Born charges and ε∞ found by perturbation theory with r²SCAN.", "The optical frequencies at Γ are without the shift of the longitudinal modes.", "The sums over the modes are given whether or not the crystal survives to each temperature, and leave out anharmonicity and thermal expansion.", "An instability between the calculated wavevectors could be missed, as could a weak one to a uniform strain.", "The Debye temperature is that of a Debye spectrum with the same mean frequency, and can lie far from the usual one, which rests on the sound waves.", "The dispersion's lines are in the reciprocal axes of the conventional cell, and run from Γ up to the wave that doubles the primitive cell. A point with * is interpolated, which is least sure for the lowest branches, and can make a real mode imaginary. At ζ = 0 the longitudinal modes have their shift for that direction. Only the lowest and the highest modes are listed, and … stands for the rest.", "Wavevectors q are in the reciprocal axes of the conventional cell.", "The vibrations are calculated without spin–orbit coupling, which can shift them with such heavy atoms.", "The remaining notes are on the crystal's structure and ground state.", "Without spin–orbit coupling, the gap in r²SCAN+rVV10 of a halide of Tl or Pb is typically about 10% too narrow.", "With spin–orbit coupling a gap in r²SCAN+rVV10 is usually too narrow, so it needn't be nearer the real one than the gap without."], "caution": "The crystal's structure or ground state is in some doubt; see the notes after the results.", "structure": {"cell": {"a": 8.915, "b": 7.851, "c": 12.4, "beta": 90.19}, "sites": [["Tl", "4e", 0.0109, 0.0526, 0.1666], ["Pb", "4e", 0.2464, 0.569, 0.0069], ["Pb", "4e", 0.495, 0.5167, 0.3244], ["Cl", "4e", 0.0422, 0.1777, 0.4167], ["Cl", "4e", 0.2692, 0.6868, 0.7766], ["Cl", "4e", 0.2763, 0.1556, 0.6886], ["Cl", "4e", 0.2787, 0.5389, 0.5011], ["Cl", "4e", 0.4572, 0.167, 0.4041]], "relaxed_in": "r²SCAN+rVV10", "starting_structure": "a calculated one from the Materials Project"}, "values": {"has_imaginary_modes": false, "highest_frequency_cm-1": 226, "optical_frequencies_at_gamma_cm-1": [27, 28, 28, 29, 30, 31, 32, 35, 36, 37, 37, 38, 39, 39, 41, 42, 44, 45, 48, 49, 53, 54, 58, 60, 64, 64, 66, 66, 67, 69, 69, 71, 72, 73, 78, 81, 81, 84, 84, 87, 92, 92, 92, 97, 98, 100, 109, 111, 111, 112, 116, 117, 117, 123, 124, 128, 130, 131, 131, 132, 134, 137, 138, 141, 143, 144, 145, 147, 148, 151, 151, 152, 157, 157, 158, 159, 161, 163, 166, 167, 173, 177, 177, 178, 186, 198, 199, 203, 204, 209, 213, 216, 219], "highest_longitudinal_frequency_at_gamma_cm-1": 226, "frequencies_at_zone_boundary_cm-1": {"q = (0, 0, 1/2)": [18, 18, 19, 19, 28, 28, 30, 30, 32, 32, 35, 35, 37, 37, 40, 40, 42, 42, 45, 45, 46, 46, 48, 48, 54, 54, 55, 55, 65, 65, 69, 69, 71, 71, 74, 74, 78, 78, 82, 82, 87, 87, 89, 89, 94, 94, 100, 100, 109, 109, 112, 112, 114, 114, 116, 116, 129, 129, 132, 132, 135, 135, 136, 136, 140, 140, 142, 142, 145, 145, 149, 149, 152, 152, 153, 153, 159, 159, 161, 161, 165, 165, 176, 176, 178, 178, 192, 192, 198, 198, 204, 204, 212, 212, 217, 217], "q = (1/2, 0, 1/2)": [22, 22, 27, 27, 29, 29, 30, 30, 33, 33, 36, 36, 37, 37, 41, 41, 44, 44, 46, 46, 49, 49, 53, 53, 57, 57, 60, 60, 64, 64, 66, 66, 71, 71, 73, 73, 76, 76, 81, 81, 81, 81, 89, 89, 94, 94, 96, 96, 108, 108, 113, 113, 117, 117, 119, 119, 123, 123, 129, 129, 133, 133, 133, 133, 137, 137, 145, 145, 147, 147, 148, 148, 152, 152, 153, 153, 159, 159, 165, 165, 170, 170, 176, 176, 180, 180, 194, 194, 197, 197, 204, 204, 209, 209, 215, 215], "q = (0, 1/2, 0)": [23, 23, 26, 26, 28, 28, 33, 33, 34, 34, 36, 36, 37, 37, 38, 38, 41, 41, 41, 41, 45, 45, 46, 46, 55, 55, 58, 58, 66, 66, 69, 69, 72, 72, 74, 74, 76, 76, 81, 81, 86, 86, 90, 90, 92, 92, 97, 97, 102, 102, 109, 109, 117, 117, 119, 119, 123, 123, 125, 125, 134, 134, 138, 138, 138, 138, 142, 142, 144, 144, 148, 148, 151, 151, 153, 153, 158, 158, 164, 164, 170, 170, 176, 176, 184, 184, 185, 185, 196, 196, 203, 203, 216, 216, 218, 218], "q = (1/2, 0, 0)": [23, 25, 25, 26, 28, 30, 30, 31, 34, 34, 35, 37, 37, 38, 39, 40, 40, 43, 45, 48, 49, 51, 51, 55, 56, 60, 61, 61, 64, 64, 64, 66, 69, 69, 70, 74, 76, 76, 81, 82, 85, 85, 86, 89, 89, 91, 99, 103, 106, 106, 106, 109, 113, 121, 123, 123, 126, 127, 127, 127, 131, 134, 134, 136, 138, 140, 141, 142, 143, 146, 148, 148, 151, 153, 153, 156, 157, 161, 164, 167, 168, 175, 177, 178, 180, 184, 184, 196, 198, 199, 202, 208, 210, 210, 211, 218], "q = (1/2, 1/2, 1/2)": [25, 25, 26, 26, 32, 32, 32, 32, 34, 34, 36, 36, 37, 37, 38, 38, 39, 39, 42, 42, 49, 49, 53, 53, 58, 58, 61, 61, 66, 66, 68, 68, 72, 72, 72, 72, 76, 76, 79, 79, 84, 84, 86, 86, 90, 90, 98, 98, 101, 101, 108, 108, 116, 116, 117, 117, 122, 122, 124, 124, 132, 132, 133, 133, 134, 134, 137, 137, 144, 144, 149, 149, 158, 158, 158, 158, 165, 165, 172, 172, 175, 175, 176, 176, 181, 181, 182, 182, 198, 198, 201, 201, 212, 212, 215, 215], "q = (0, 1/2, 1/2)": [25, 25, 26, 26, 28, 28, 33, 33, 34, 34, 36, 36, 36, 36, 37, 37, 40, 40, 42, 42, 47, 47, 48, 48, 55, 55, 59, 59, 63, 63, 70, 70, 71, 71, 72, 72, 77, 77, 82, 82, 84, 84, 89, 89, 91, 91, 95, 95, 105, 105, 108, 108, 117, 117, 119, 119, 121, 121, 127, 127, 132, 132, 135, 135, 139, 139, 144, 144, 146, 146, 148, 148, 150, 150, 154, 154, 158, 158, 163, 163, 169, 169, 179, 179, 184, 184, 185, 185, 195, 195, 200, 200, 216, 216, 218, 218], "q = (1/2, 1/2, 0)": [25, 25, 26, 26, 30, 30, 33, 33, 36, 36, 37, 37, 38, 38, 38, 38, 40, 40, 41, 41, 46, 46, 50, 50, 60, 60, 61, 61, 64, 64, 69, 69, 70, 70, 74, 74, 74, 74, 78, 78, 87, 87, 89, 89, 92, 92, 96, 96, 99, 99, 107, 107, 113, 113, 119, 119, 122, 122, 125, 125, 129, 129, 133, 133, 133, 133, 141, 141, 144, 144, 148, 148, 157, 157, 159, 159, 162, 162, 172, 172, 173, 173, 177, 177, 181, 181, 184, 184, 198, 198, 202, 202, 212, 212, 215, 215]}, "dispersion_cm-1": {"(ζ, 0, 0)": {"ζ = 0": [0, 0, 0, 27, 28, 28, 29, 30, 32, 32, 36, 36, 37, 37, 38, 39, 40, 41, "…", 208, 211, 213, 216, 219], "ζ = 1/4*": [13, 15, 26, 28, 28, 29, 30, 31, 32, 33, 35, 35, 37, 38, 39, "…", 206, 210, 212, 215, 218], "ζ = 1/2": [23, 25, 25, 26, 28, 30, 30, 31, 34, 34, 35, 37, 37, 38, 39, "…", 208, 210, 210, 211, 218]}, "(0, ζ, 0)": {"ζ = 0": [0, 0, 0, 27, 28, 29, 30, 30, 31, 32, 35, 36, 37, 37, 39, 39, 39, "…", 204, 209, 213, 219, 226], "ζ = 1/4*": [14, 17, 25, 26, 27, 28, 30, 31, 33, 33, 36, 36, 37, 37, 38, "…", 208, 209, 213, 219, 223], "ζ = 1/2": [23, 23, 26, 26, 27, 27, 33, 33, 35, 35, 35, 35, 37, 37, 38, 38, 41, 41, 41, 41, 45, 45, 46, 46, 55, 55, 58, 58, 65, 65, "…", 185, 185, 196, 196, 203, 203, 215, 215, 218, 218]}, "(0, 0, ζ)": {"ζ = 0": [0, 0, 0, 27, 28, 28, 29, 30, 31, 32, 36, 36, 37, 37, 38, 39, 39, 41, 42, "…", 204, 211, 213, 216, 219], "ζ = 1/4*": [9, 10, 17, 25, 26, 29, 29, 30, 31, 32, 33, 36, 37, 38, 39, "…", 205, 211, 214, 216, 218], "ζ = 1/2": [18, 18, 19, 19, 28, 28, 30, 30, 32, 32, 35, 35, 37, 37, 40, 40, 42, 42, 45, 45, 46, 46, 48, 48, 54, 54, 55, 55, 65, 65, "…", 192, 192, 199, 199, 205, 205, 212, 212, 217, 217]}}, "density_of_states": {"bin_width_cm-1": 20, "percent_of_modes": [1, 16, 11, 12, 9, 8, 11, 11, 8, 6, 6, 0]}, "mean_frequency_cm-1": 106, "mean_frequency_by_element_cm-1": {"Tl": 40, "Pb": 61, "Cl": 137}, "debye_temperature_of_the_mean_frequency_K": 202, "widest_gap_cm-1": 0, "zero_point_energy_meV_per_atom": 19.6, "vibrational_free_energy_meV_per_atom": {"50 K": 18, "100 K": 9, "200 K": -22, "298 K": -65, "600 K": -241, "1000 K": -534}, "vibrational_entropy_J_per_K_mol_atoms": {"50 K": 10.1, "100 K": 21.8, "200 K": 37.1, "298 K": 46.6, "600 K": 63.8, "1000 K": 76.5}, "isochoric_heat_capacity_J_per_K_mol_atoms": {"50 K": 13.2, "100 K": 20.1, "200 K": 23.5, "298 K": 24.3, "600 K": 24.8, "1000 K": 24.9}, "isochoric_specific_heat_at_298_K_J_per_g_K": 0.244, "mean_on_site_force_constant_N_per_m": {"Tl": 23, "Pb": 59, "Cl": 43}, "rms_displacement_along_one_axis_at_298_K_Å": {"Tl": 0.18, "Pb": 0.138, "Cl": 0.146}, "rms_displacement_along_one_axis_at_0_K_Å": {"Tl": 0.049, "Pb": 0.041, "Cl": 0.064}, "rms_displacement_by_axis_at_298_K_Å": {"Tl": {"a": 0.17, "b": 0.175, "c": 0.193}, "Pb": {"a": 0.135, "b": 0.14, "c": 0.14}, "Cl": {"a": 0.143, "b": 0.143, "c": 0.152}}}, "ground_state": {"method": "r²SCAN+rVV10", "program": "dft", "energy_above_hull_meV_per_atom": 0, "magnetic_order": "none"}, "notes_on_the_results": {"notes": ["The zone's boundary is listed only where a wave doubles the cell. The softest mode there has 51% of its kinetic energy on Pb, 34% on Tl and 15% on Cl. Tl moves furthest.", "The spectrum has no gap wider than 6 cm⁻¹.", "The remaining notes are on the crystal's structure and ground state.", "The ground state's band edges weren't searched for again with spin–orbit coupling, so its gap with that may be too wide."]}, "run_times": {"this_property": ["r²SCAN+rVV10 single point, 217 runs: from 10 s (32 atoms, 16 k-points) to 1.7 min (64 atoms, 8 k-points) on 16 vCPUs, summing to 1.7 h.", "r²SCAN DFPT permittivity and Born charges with their ground state (32 atoms, 18 k-points, further k-points of its own for the field's response): 40 s on 16 vCPUs (AMD EPYC).", "phonopy, phonon spectrum and thermal properties from given force constants (32 atoms): 7 s on 4 vCPUs (AMD EPYC).", "phonopy, phonon density of states from given force constants (32 atoms): 3 s on 4 vCPUs (AMD EPYC).", "phonopy, phonon dispersion from given force constants (32 atoms): 2 s on 4 vCPUs (AMD EPYC).", "Together these used 27 vCPU-hours."]}}